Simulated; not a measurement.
{"property": "adsorption energy", "adsorbate": "EtSH", "adsorbate_name": "ethanethiol", "adsorbate_formula": "C2H6S", "surface": "bare Nb(110)", "series": ["Adsorption of EtSH on the close-packed faces of bare metals, changing the metal"], "definition": "The energy of the slab with one adsorbate, less those of the relaxed clean slab and the free adsorbate, so that a negative one means binding. It has no zero-point, thermal or spin–orbit term.", "method": "Plane-wave PAW DFT, with a dipole correction and Gaussian smearing of 0.2 eV, extrapolated to none. r²SCAN+rVV10 relaxed the slabs at a cutoff of 570 eV with a Γ-centred 3×3 mesh. rev-vdW-DF2 and vdW-DF2 each relaxed the lowest structure and its references again, with no search of its own (so a looser form may be lower in it) and with the slab scaled to its own lattice, at 510 eV (570 for vdW-DF2). The free adsorbate is in a box, at Γ with 0.01 eV of smearing, relaxed from a conformer that the learned potential OrbMol chose. The DFT code's cutoffs are the middle of a smooth edge, and its single points have its search for lower electronic states. The slab's runs have no spin.", "slab": "The slab was cut from the bulk crystal, with 4 atomic layers. The lowest 2 are held at the bulk's places. Its cell has 64 Nb, and one adsorbate on one side, which is 0.81 per nm².", "search": "The learned potential PET-MAD with D3 and another learned potential proposed poses from 240 starts and 48 further moves. DFT took a few steps in 13 trials, and went on to relax 7. The search was for the whole molecule, and didn't look for its reactions, whose products may lie much lower. Starts were put in contact, so a barrier may lie between the gas and a structure here.", "known_errors": "Against 16 measured energies of NH₃ and small organic molecules on Cu, Ag, Au and Pt, r²SCAN+rVV10 failed our check. It missed them by 0.22 eV on average (31% of their mean), always binding too strongly, and changes between like cases by 0.22 eV (42%). The other methods' errors in the energies were 11% in rev-vdW-DF2, 34% in vdW-DF2 and 55% in RPBE (4 cases). Against the RPA on its own structures, on Cu, Ru, Mo and TiN, r²SCAN+rVV10 bound molecules more strongly by 0.42 eV on average (44%, in 38 cases), and atoms and radicals by 0.45 eV (12%, in 17). rev-vdW-DF2 did so by 21% and 13%. In 70 random cases, two searches that were at least as thorough as this one differed by over 0.05 eV in five (by up to 1.2 eV, or about 50%), and in a sixth only one of them found a minimum with the molecule whole. So a lower structure is missed in a few per cent or more. In 25 cases, 1.3 to 2 times the area moved the energy by 0.02 eV on average (1%), and 0.19 at most. On ten metallic faces two more held layers moved CO's and O's energies by 0.06 eV on average (2%), and by 0.13 at most.", "adsorption_energy_eV": {"r²SCAN+rVV10": -1.81, "rev-vdW-DF2": -1.6, "vdW-DF2": -1.04}, "agreement": "The 3 functionals agree on the sign. They span 0.77 eV, or 43% of r²SCAN+rVV10's value.", "lower_product_from_another_start": {"about": "So in r²SCAN+rVV10 the whole adsorbate is at best metastable. The barrier to this wasn't calculated and may be high, and other products may lie lower.", "binding": "It is split into C2H5S (bonded to the surface's Nb) and H (bonded to the surface's Nb). Within the adsorbate 1 S–H bond opened.", "energy_from_the_same_zero_eV": {"r²SCAN+rVV10": -4.31, "rev-vdW-DF2": -3.84, "vdW-DF2": -3.16}}, "log10_of_the_desorption_rate_per_s": {"about": "Only an estimate, which takes the binding energy for the barrier. Its prefactor of 1e16 per second is assumed, and could be off by two or three powers of ten. Each 0.1 eV of error in the energy is about another, and r²SCAN+rVV10 mostly binds too strongly, so the true rate is probably higher, and may lie outside the range. A reaction may come first.", "150 °C": {"r²SCAN+rVV10": -6, "range_over_the_functionals": [-6, 4]}, "300 °C": {"r²SCAN+rVV10": 0, "range_over_the_functionals": [0, 7]}}, "in_r²SCAN+rVV10": {"geometry": {"about": "A bond here is a distance within 0.4 Å of the sum of two covalent radii, or 0.3 Å with H.", "binding": "Its S is bonded to 2 Nb of the surface.", "bonds_to_the_surface": {"adsorbate S (which had bonds to 1 C and 1 H) to surface Nb": {"ang": [2.52, 2.52], "bond_index_ICOBI": [0.43, 0.43]}}, "height_of_its_lowest_S_over_the_outermost_Nb_ang": 2.09, "its_most_changed_bonds_free_and_adsorbed_ang": {"S–C": [[1.822, 1.849]], "S–H": [[1.343, 1.364]]}, "angles_free_and_adsorbed_deg": {"at its bonded S": [[96.6], [93.8]]}, "largest_move_in_the_slab_but_for_H_ang": {"Nb": 0.12}, "shortest_distance_to_its_periodic_images_ang": 8.12}, "parts_of_the_energy_eV": {"straining_the_slab": 0.1, "straining_the_adsorbate": 0.03, "joining_the_two_in_those_shapes": -1.94}, "rVV10's_term_within_the_whole_eV": -0.34, "bader_charges_e": {"net_on_the_adsorbate's_atoms": -0.35, "at_its_closest_bonds_before_and_after": {"adsorbate S (which had bonds to 1 C and 1 H)": [0.0, -0.37], "surface Nb": [-0.11, 0.17]}}, "dipole_of_the_free_adsorbate_debye": 1.72, "work_function_clean_and_covered_eV": [4.67, 3.89], "d_band_centre_of_the_clean_site_from_the_fermi_level_eV": {"Nb": 0.98}, "structure": {"about": "In Å, from the slab's nearest atom, with z along the outward normal.", "cell_ang": [[11.411, 0.0, 0.0], [-3.804, 10.758, 0.0], [0.0, 0.0, 28.0]], "adsorbate": ["C -2.39 2.23 3.99", "C -1.89 0.99 3.29", "S -0.61 1.38 2.01", "H -3.15 1.96 4.73", "H -1.58 2.75 4.50", "H -2.84 2.92 3.27", "H -1.43 0.26 3.97", "H -2.68 0.48 2.73", "H 0.35 1.70 2.94"], "nearest_atoms_of_the_slab": ["Nb 0.00 0.00 0.00", "Nb -1.09 2.80 -0.01", "Nb -2.97 0.08 -0.11", "Nb -3.94 2.79 -0.07", "Nb 1.88 2.72 -0.10", "Nb -5.76 0.04 -0.09", "Nb -1.96 -2.63 -0.09", "Nb 2.85 0.01 -0.08", "Nb -1.97 5.45 -0.08", "Nb -1.98 1.40 -2.29"]}}, "as_the_other_functionals_relaxed_it": {"rev-vdW-DF2": {"lattice_longer_by_percent": 0.0, "bond_from_its_S_to_Nb_ang": 2.52}, "vdW-DF2": {"lattice_longer_by_percent": 2.6, "bond_from_its_S_to_Nb_ang": 2.62}}, "orbital_levels_from_the_vacuum_eV": {"about": "An empty level within 1.2 eV of the vacuum is left out.", "r²SCAN+rVV10": {"free_adsorbate": {"highest_filled": -5.78}}}, "runs_below": "They are those on the slab with its adsorbate, and any that ran out of memory. The references' had like inputs, and are left out with their warnings. The first steps were stopped after six on purpose, which the DFT code can call a failure.", "run_times": ["relaxations with a learned potential, and not DFT (73 atoms): 22 s on one shared H100.", "search for poses with the learned potential PET-MAD-S 1.6.0 and D3 (73 atoms): 619 s on 16 vCPUs (AMD EPYC).", "r²SCAN+rVV10 first steps from several poses in the DFT code, 4 runs (73 atoms): 1,540 to 5,226 s each on 8 vCPUs (AMD EPYC, Intel Xeon).", "r²SCAN+rVV10 relaxation, 7 runs (73 atoms): 381 to 1,471 s each on 8 vCPUs (AMD EPYC, Intel Xeon).", "r²SCAN+rVV10 single point, 4 runs (73 atoms): 405 to 576 s each on 16 vCPUs (AMD EPYC, Intel Xeon).", "rev-vdW-DF2 relaxation, 2 runs (73 atoms): 564 to 642 s each on 8 vCPUs (Intel Xeon).", "rev-vdW-DF2 single point, 2 runs (73 atoms): 72 to 154 s each on 16 vCPUs (Intel Xeon).", "run in the DFT code that needed more memory, 2 runs: 105 to 157 s each on 8 vCPUs (AMD EPYC, Intel Xeon).", "vdW-DF2 relaxation, 2 runs (73 atoms): 560 to 767 s each on 16 vCPUs (Intel Xeon).", "vdW-DF2 single point, 2 runs (73 atoms): 234 to 241 s each on 16 vCPUs (Intel Xeon)."]}